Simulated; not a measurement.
{"formula": "Ni2O(BO3)", "space_group": "Pnma", "property": "electronic permittivity and Born charges", "method": {"name": "HSE06 perturbation theory, with the ions held, on the structure from r²SCAN+U (U = 2.4 eV on Ni), in its magnetic order and averaged over that order's domains", "program": "dft", "known_error": "In our tests of HSE06 on 15 magnetic insulators, beside four in which it gave no value or didn't finish, the electronic permittivity was typically 6% from the measured one, and no crystal's mean error was much over 10%, except in two compounds of Eu, whose values were 20 and 51% too high."}, "notes": ["The indices and the reflectance, at normal incidence, hold well below the gap and above the vibrations, and the polarisability is by Clausius and Mossotti's relation. A single permittivity is a mean over directions, and the single index and the reflectance follow from the mean electronic permittivity. The principal indices are listed lowest first, and the birefringence is their spread.", "Tensors have x along a and y in the plane of a and b, and a Born tensor is that of the atom at its site's listed position, with a row for each direction of the field. An element's sites are numbered in the structure's order.", "The structure's stability wasn't tested in HSE06.", "The remaining notes are on the crystal's structure and ground state.", "In our tests on oxides of divalent Mn or Ni, the gap in r²SCAN with a U was mostly too narrow, by up to 1.8 eV.", "r²SCAN+U can choose the wrong magnetic order, or give one to a crystal that really has none."], "caution": "Some of these results are doubtful; see the notes after them.", "values": {"electronic_permittivity": 6.84, "refractive_index": 2.61, "principal_refractive_indices": [2.325, 2.525, 2.954], "birefringence": 0.629, "reflectance_below_the_gap": 0.2, "electronic_polarisability_Å3_per_formula_unit": 10.0, "electronic_permittivity_tensor": [[6.37, 0, 0], [0, 5.41, 0], [0, 0, 8.73]], "born_charges_e": [{"site": "Ni1", "mean": 2.31, "tensor": [[2.6, 0, -0.16], [0, 2.23, 0], [-0.81, 0, 2.09]]}, {"site": "Ni2", "mean": 2.07, "tensor": [[2.33, 0, 0.33], [0, 2.65, 0], [0.55, 0, 1.24]]}, {"site": "B", "mean": 2.31, "tensor": [[3.02, 0, 1.42], [0, 0.61, 0], [0.95, 0, 3.31]]}, {"site": "O1", "mean": -0.64, "tensor": [[-0.79, 0, 0.17], [0, -1.4, 0], [0.03, 0, 0.28]]}, {"site": "O2", "mean": -2.04, "tensor": [[-2.94, 0, -0.51], [0, -1.44, 0], [-0.79, 0, -1.74]]}, {"site": "O3", "mean": -2.19, "tensor": [[-2.32, 0, -1.52], [0, -1.56, 0], [-0.23, 0, -2.68]]}, {"site": "O4", "mean": -1.83, "tensor": [[-1.9, 0, -0.63], [0, -1.08, 0], [-0.83, 0, -2.5]]}]}, "structure": {"cell": {"a": 9.103, "b": 3.056, "c": 9.162}, "sites": [["Ni", "4c", 0.1116, 0.25, 0.1951], ["Ni", "4c", 0.1217, 0.25, 0.5631], ["B", "4c", 0.1581, 0.25, 0.8735], ["O", "4c", 0.0125, 0.25, 0.3877], ["O", "4c", 0.0108, 0.25, 0.8706], ["O", "4c", 0.2355, 0.25, 0.004], ["O", "4c", 0.2367, 0.25, 0.7434]], "relaxed_in": "r²SCAN+U (U = 2.4 eV on Ni)", "starting_structure": "a calculated one from the Alexandria database"}, "ground_state": {"method": "r²SCAN+U", "program": "dft", "energy_above_hull_meV_per_atom": 10, "magnetic_order": "antiferromagnetic"}, "notes_on_the_results": {"notes": ["Where the gap without exact exchange is narrow or closed, as it is here, HSE06's electronic permittivity can be far off.", "The remaining notes are on the crystal's structure and ground state.", "The pattern of the opposed spins is in doubt, since the order that was lowest in rougher runs seems to lack a change of structure by which the ground state gained.", "In its magnetic order, a distortion strains the crystal by up to 2.0% and shifts atoms by up to 0.08 Å, which is averaged out in the structure that is given."]}, "run_times": {"this_property": ["HSE06 single point (56 atoms, 16 k-points, spin-polarised): 54 min on 16 vCPUs (Intel Xeon).", "HSE06 DFPT permittivity and Born charges with their ground state (56 atoms, 16 k-points, further k-points of its own for the field's response, spin-polarised): 24 min on 32 vCPUs (AMD EPYC).", "Together these used 27 vCPU-hours."]}}